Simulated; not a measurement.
{"formula": "PtAsTe4", "space_group": "C2/m", "property": "electric field gradients and quadrupole couplings", "method": {"name": "r²SCAN+rVV10", "program": "dft", "known_error": "In our tests on 74 crystals, 83 quadrupole couplings of various elements lay typically 10% from the measured ones, and within 25% four times in five, though small ones can be far off."}, "notes": ["The gradients are for atoms at rest. Vzz is the tensor's principal value of largest size. A coupling is the size of eQVzz/h, for the isotope's tabulated quadrupole moment Q (Stone, IAEA, INDC(NDS)-0833, 2021). A site's number counts its element's sites in the structure's order.", "Spin–orbit coupling is left out, which can move the gradients at and beside Pt and Te. In our tests it moved some heavy elements' by next to nothing, and Bi's in Bi₂Se₃ by over half."], "caution": "Some of these results are doubtful; see the notes after them.", "structure": {"cell": {"a": 13.117, "b": 4.089, "c": 6.943, "beta": 122.54}, "sites": [["Pt", "2a", 0, 0, 0], ["As", "2d", 0, 0.5, 0.5], ["Te", "4i", 0.1442, 0, 0.8254], ["Te", "4i", 0.3687, 0, 0.716]], "relaxed_in": "r²SCAN+rVV10", "starting_structure": "a calculated one from the Alexandria database"}, "values": {"sites": {"Pt": {"Vzz_1e21_V_per_m2": null}, "As": {"Vzz_1e21_V_per_m2": 3.59, "asymmetry": 0.33, "Vzz_axis": "at 44° to its shortest bond (to Te)", "isotope": "75As", "quadrupole_coupling_size_MHz": 27.0, "highest_NQR_line_MHz": 13.7}, "Te1": {"Vzz_1e21_V_per_m2": 7.2, "asymmetry": 0.6}, "Te2": {"Vzz_1e21_V_per_m2": -5.42, "asymmetry": 0.01}}}, "ground_state": {"method": "r²SCAN+rVV10", "program": "dft", "energy_above_hull_meV_per_atom": 85, "magnetic_order": "none"}, "notes_on_the_results": {"notes": ["In 10²¹ V/m², Vzz comes out as −3.75 (asymmetry 0.90) at Pt. That isn't given as a value, since it's what is left of large parts that cancel, on which our codes have disagreed.", "By Löwdin's projections, As's p orbital along the axis of Vzz holds 1.03 electrons, and the two across it 1.07 each on average. These counts move charge from anions to cations, so they compare only between sites with like neighbours, and to about 0.03 electron. In our tests an imbalance of under 0.2 electron followed the gradient poorly.", "At Te1 and Te2, a coarser mesh of k-points may change the gradient by up to a quarter, or by 0.04 × 10²¹ V/m² where it is small.", "Where the asymmetry is near 1, Vzz's sign and axis say little."]}, "run_times": {"this_property": ["r²SCAN+rVV10 single point with electric field gradients, 2 runs (6 atoms): 17 s (1,323 k-points) and 23 s (2,400 k-points) on 16 vCPUs (AMD EPYC).", "r²SCAN+rVV10 single point (6 atoms, 540 k-points): 14 s on 16 vCPUs (AMD EPYC).", "Together these used 14 vCPU-minutes."]}}